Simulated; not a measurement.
{"formula": "K3IrH6", "space_group": "Fm-3m", "property": "Bader charges", "method": {"name": "r²SCAN, with Bader's analysis of the density", "program": "our DFT code", "known_error": "In our tests on over 100 crystals, our DFT code's and VASP's mean charges of an element differed by 0.01 e in the median, and by about 0.3 e at most, in perchlorates, where our DFT code's match a calculation with all the electrons."}, "notes": ["A Bader charge is not an oxidation state: in a salt it's usually smaller, and in an alloy it also counts how the atoms share the space.", "Our own script averages the atoms' charges, and gives any maximum of the density on a bond between two like atoms of a non-metal or metalloid to those atoms.", "The values leave out spin–orbit coupling.", "The remaining notes are on the crystal's structure and ground state.", "The gap in r²SCAN is typically 20 to 30% too narrow, by our tests.", "With spin–orbit coupling a gap in r²SCAN is usually too narrow, so it needn't be nearer the real one than the gap without."], "values": {"mean_charges_e": {"K": 0.8, "Ir": 0.12, "H": -0.42}, "mean_basin_volumes_Å3": {"K": 21.0, "Ir": 21.6, "H": 10.0}}, "structure": {"cell": {"a": 8.332}, "sites": [["K", "4a", 0, 0, 0], ["K", "8c", 0.25, 0.25, 0.25], ["Ir", "4b", 0.5, 0.5, 0.5], ["H", "24e", 0.2995, 0, 0]], "relaxed_in": "r²SCAN", "starting_structure": "a calculated one from the Alexandria database"}, "ground_state": {"method": "r²SCAN", "program": "our DFT code", "energy_above_hull_meV_per_atom": 0, "magnetic_order": "none"}, "run_times": {"this_property": ["Our DFT code, r²SCAN single point with Bader charges (10 atoms, 7×7×7 k-mesh): 6 s on 4 vCPUs (Intel Xeon)."]}}